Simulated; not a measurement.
{"formula": "NbSi2", "space_group": "P6_222", "property": "relaxed structure and ground state", "method": {"name": "rev-vdW-DF2", "program": "VASP 6.6.1", "in_general": "The crystal is relaxed with density functional theory in VASP, a plane-wave PAW code, using rev-vdW-DF2, a nonlocal van der Waals functional, with spin. DFT starts from a learned potential's guess (PET-MAD or PET-OMat) where that lies near the starting structure, and from the starting structure too where the guess goes far. A few collinear magnetic orders are tried wherever a moment survives, and the relaxation keeps the starting symmetry unless such an order lowers it. All this is at 0 K, for perfectly ordered crystals, without zero-point energy, spin–orbit coupling or a Hubbard U. VASP gives the energies, forces and stresses, and our own optimiser moves the atoms and the cell, with the stress corrected for the finite cutoff."}, "structure": {"cell": {"a": 4.806, "c": 6.607}, "sites": [["Nb", "3c", 0.5, 0, 0], ["Si", "6i", 0.1595, 0.319, 0]], "relaxed_in": "rev-vdW-DF2", "starting_structure": "a measured one from the Crystallography Open Database", "before_relaxation": {"space_group": "P6_222", "cell": {"a": 4.797, "c": 6.592}, "sites": [["Nb", "3c", 0.5, 0, 0], ["Si", "6i", 0.1593, 0.3186, 0]]}}, "values": {"volume_Å3_per_atom": 14.69, "density_g_per_cm3": 5.62, "formation_energy_eV_per_atom": -0.541, "band_gap_eV": 0.0, "magnetic_order": "none"}, "measured": ["Measured at an unlisted temperature: a = 4.797 Å and c = 6.592 Å (Materials Research Society Symposia Proceedings 646 N4.3.1, 2001; COD 1532204). The relaxed volume is 0.6% larger. In the measured cell, the relaxed fractional coordinates put every atom within 0.01 Å of its measured place."], "notes_on_the_results": {"notes": ["Relaxed NbSi₂: space group P6_222, 9 atoms in the primitive cell, 14.69 Å³ per atom, 5.62 g/cm³", "Neighbours: Nb has 10 Si (4 at 2.62, 4 at 2.75 and 2 at 2.83 Å) and 4 Nb at 3.26 Å. Si has 5 Si (2 at 2.57, 1 at 2.65 and 2 at 2.84 Å) and 5 Nb (2 at 2.62, 2 at 2.75 and 1 at 2.83 Å).", "Formation energy: −0.541 eV per atom, from bcc Nb (space group Im-3m) and Si (space group Fd-3m).", "Magnetism: no moments. No lower state came from starting with parallel spins.", "Band gap (rev-vdW-DF2): none, so it is a metal. The density of states at the Fermi level, averaged over about 0.1 eV, is 0.39 per eV per atom."]}, "run_times": {"this_calculation": ["VASP, rev-vdW-DF2 single point, 4 runs (9 atoms): from 39 s (245 k-points, light settings) to 53 s (384 k-points) on 16 vCPUs (AMD EPYC), summing to 3.2 min.", "The learned potential PET-OMat, finite-difference Hessian to precondition DFT's relaxation, 2 runs (9 atoms): 9 to 10 s each on 4 vCPUs (AMD EPYC).", "VASP, rev-vdW-DF2 relaxation, 2 runs (9 atoms): 1.9 min (180 k-points, 4 steps) and 4.7 min (384 k-points, 3 steps) on 16 vCPUs (AMD EPYC).", "VASP, rev-vdW-DF2 single point with band energies (9 atoms, 384 k-points, bands at 100 k-points): 64 s on 16 vCPUs (Intel Xeon).", "Together these used 2.9 vCPU-hours."]}}